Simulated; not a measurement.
{"formula": "SiO2", "space_group": "Cc", "property": "point defect", "of": {"defect": "Si vacancy", "site_is_one_of": [["Si", "4a", 0, 0.1262, 0], ["Si", "4a", 0.0026, 0.2096, 0.6257]]}, "method": {"name": "r²SCAN supercell at one k-point, searched from several starting structures in PBEsol, corrected for its size, and set against HSE06's band edges", "program": "VASP 6.6.1, with our DFT code for the band edges and the permittivity, and pydefect 0.10.1 for the correction"}, "notes": ["Charges from +2 to −4 were calculated, in a supercell of 48 atoms whose images lie 9.6 Å apart. There, at one mean-value k-point, away from Γ, VASP relaxed 29 defect structures with PBEsol, and then, with r²SCAN, the best at each charge that the defect held. A relaxation stops, often at its first step in the second functional, once it is predicted to gain under 4 meV more in the first or 8 meV in the second, and that gain is counted. One that runs out of steps may have up to 50 meV left. The size correction (after Kumagai and Oba) uses a static permittivity of 3.7 to 3.9 by axis.", "Only the nearest neighbours are listed, so longer bonds may be left out.", "The remaining notes are on the crystal's structure and ground state.", "The gap in r²SCAN is typically 20 to 30% too narrow, by our tests."], "caution": "Some of these results are doubtful; see the notes after them.", "structure": {"cell": {"a": 5.053, "b": 8.613, "c": 8.282, "beta": 91.94}, "sites": [["Si", "4a", 0, 0.1262, 0], ["Si", "4a", 0.0026, 0.2096, 0.6257], ["O", "4a", 0.2995, 0.1562, 0.0661], ["O", "4a", 0.301, 0.2705, 0.6041], ["O", "4a", 0.4402, 0.4433, 0.0183], ["O", "4a", 0.4624, 0.328, 0.313]], "relaxed_in": "r²SCAN", "starting_structure": "a calculated one from the Materials Project"}, "values": {"stable_charges": null, "transition_levels": null, "formation_energy_with_fermi_level_at_valence_band_top_eV": null, "formation_energy_with_fermi_level_in_mid_gap_eV": null}, "ground_state": {"method": "r²SCAN", "program": "our DFT code", "energy_above_hull_meV_per_atom": 8, "magnetic_order": "none"}, "notes_on_the_results": {"notes": ["The band edges are HSE06's, by our DFT code, 7.5 eV apart. Aligned by the mean electrostatic potential, HSE06's valence-band top lies 0.88 eV below r²SCAN's, and its conduction-band bottom 0.27 eV above r²SCAN's, whose gap is 6.35 eV with the supercell's settings. Unless it is said below, a deep level stays put while those edges move, so its depth changes by that edge's shift.", "The defect's levels aren't settled, since at a charge of +2, +1, 0, −2 and −4 the whole cell rearranged. Started from the same rearrangement, the perfect supercell gains nothing that matters in PBEsol, so the rearrangement is the defect's own, and reaches too far for this cell.", "The study goes on without counting those runs of the defect, so none of the numbers below is settled. That leaves no calculated state at a charge of +2, +1, −2 and −4, though one there may be stable. It may lie far lower, so any formation energy below may be far too high, and any charge beyond those that were calculated is a guess. As the Fermi level rises through the gap, the defect's charge goes from 0 to −1. (0/−1) lies 4.57 eV above the valence-band top and 2.93 eV below the conduction-band bottom.", "At a charge of −1, with one unpaired electron and 61% of the atoms' spin on one Si, one O atom nearby moves 2.2 Å, into the empty site, and then has 1 O at 1.42 Å. At a charge of 0, one O atom nearby moves 2.1 Å, into the empty site, and then has 1 O at 1.42 Å.", "Formation energy, not settled: 10.43 eV with the Fermi level in mid-gap (10.43 eV at the valence-band top and 7.49 eV at the conduction-band bottom), under the conditions of growth that favour the defect most, with a chemical potential, counted from the element at 0 K, of −6.84 eV for Si, in equilibrium with O₂ gas at 1000 K and 1 bar. Under the conditions that favour it least, it costs 6.84 eV more.", "At a charge of −1 the defect can capture a hole from the valence-band top, which frees 4.57 eV. Its luminescence isn't settled, since its levels aren't, so these numbers are only for information. The atoms then move, by 2.9 amu^½ Å in mass-weighted distance, and give 1.77 eV to phonons, so the emission peaks at 2.80 eV. Of that relaxation, 0.39 eV is the correction for the cell's size, mostly for the ions' polarisation beyond it. The motion and its forces are only those within the cell. By the forces that set off that motion, the phonons' mean energy is 70 meV, and so the Huang–Rhys factor is 25. That makes the band 0.83 eV wide at half its height in the cold, and 0.89 eV at 300 K. The two states' parabolas cross 1.1 eV up, which is the classical barrier to capture without light. Any error in HSE06's gap passes into these energies.", "At a charge of +2, +1, 0, −2 and −4 at least one starting structure didn't settle, or rearranged the whole cell, and is left out. It didn't settle on every site, so a lower one may have been missed. At a charge of −2 or above, the vacancy's holes can bond the anions around it in many ways. So further starting structures brought those anions together, or moved one towards the empty site. The most promising new structures, if any, were also relaxed in r²SCAN, and count where it finds them clearly lower. A still lower one isn't ruled out.", "These further numbers aren't settled. States at a charge of +2, +1, 0, −2 and −4 aren't counted, since the whole cell rearranged. If they are counted, then by r²SCAN's own states, at +2, +1, 0, −1, −2 and −4, (0/−2) lies 1.79 eV below the conduction-band bottom, (−2/−4) lies 1.35 eV below the conduction-band bottom, the uncounted state at a charge of +2 misses being stable by 1.73 eV and the uncounted state at a charge of +1 misses being stable by 1.92 eV. The formation energy in mid-gap is then 5.22 eV, under the conditions of growth that favour the defect most.", "The remaining notes are on the crystal's structure and ground state.", "The crystal lies 8 meV per atom above another structure of this formula, a measured one (COD 9005017) in space group P3_221."], "on_the_method": {"known_error": "This sort of defect wasn't checked systematically, but donors' levels deeper than 0.1 eV were 0.4 eV from measured ones on average, and anion vacancies' 0.6 eV; formation energies were 0.5 eV off for Schottky and Frenkel pairs, nearly all in halides, and a like calculation of neutral oxygen vacancies was 0.8 eV off."}}, "run_times": {"this_property": ["Our DFT code, r²SCAN single point (12 atoms, 48 k-points): 7 s on 4 vCPUs (AMD EPYC).", "Our DFT code, HSE06 single point with band energies (12 atoms, 30 k-points, bands at 1 k-point): 33 s on 16 vCPUs (AMD EPYC).", "Our DFT code, r²SCAN single point with band energies (12 atoms, 108 k-points, bands at 4 k-points): 13 s on 4 vCPUs (AMD EPYC).", "Our DFT code, r²SCAN DFPT Γ-point phonons, permittivity and Born charges with their ground state (12 atoms, 48 k-points, further k-points of its own for the field's response): 19 s on 16 vCPUs (AMD EPYC).", "pydefect, finite-size charge corrections, 34 runs: 2 to 3 s each on 4 vCPUs (AMD EPYC), summing to 77 s.", "Its runs, timed or not, include those on the perfect crystal, and any on an element, but not those behind its hull of competing phases."]}}